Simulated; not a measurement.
{"formula": "Ta2IrSe6", "space_group": "C2/m", "property": "electric field gradients and quadrupole couplings", "method": {"name": "r²SCAN+rVV10", "program": "dft", "known_error": "These runs use's own PAW data, which differ from the ground state's."}, "notes": ["The gradients are for atoms at rest. Vzz is the tensor's principal value of largest size. A coupling is the size of eQVzz/h, for the isotope's tabulated quadrupole moment Q (Stone, IAEA, INDC(NDS)-0833, 2021). A site's number counts its element's sites in the structure's order.", "Spin–orbit coupling is left out, which can move the gradients at and beside Ir and Ta. In our tests it moved some heavy elements' by next to nothing, and Bi's in Bi₂Se₃ by over half."], "caution": "Some of these results are doubtful; see the notes after them.", "structure": {"cell": {"a": 15.902, "b": 3.538, "c": 7.618, "beta": 110.3}, "sites": [["Ir", "2a", 0, 0, 0], ["Ta", "4i", 0.3501, 0, 0.6974], ["Se", "4i", 0.1674, 0, 0.5639], ["Se", "4i", 0.1697, 0, 0.0761], ["Se", "4i", 0.4858, 0, 0.2267]], "relaxed_in": "r²SCAN+rVV10", "starting_structure": "a calculated one from the Alexandria database"}, "values": {"sites": {"Ir": {"Vzz_1e21_V_per_m2": 8.36, "asymmetry": 0.45, "Vzz_axis": "at 75° to its shortest bond (to Se)", "isotope": "191Ir", "quadrupole_coupling_size_MHz": 165, "highest_NQR_line_MHz": 85.2}, "Ta": {"Vzz_1e21_V_per_m2": -19.3, "asymmetry": 0.52, "isotope": "181Ta", "quadrupole_coupling_size_MHz": 1477, "highest_NQR_line_MHz": 308}, "Se1": {"Vzz_1e21_V_per_m2": -4.16, "asymmetry": 0.5}, "Se2": {"Vzz_1e21_V_per_m2": 30.4, "asymmetry": 0.14}, "Se3": {"Vzz_1e21_V_per_m2": -29.1, "asymmetry": 0.21}}}, "ground_state": {"method": "r²SCAN+rVV10", "program": "dft", "energy_above_hull_meV_per_atom": 76, "magnetic_order": "none"}, "notes_on_the_results": {"notes": ["By Löwdin's projections in the DFT code, Ir's d orbitals hold 7.90 electrons, and dxy + dx²−y² − (dxz + dyz)/2 − dz² is +0.01, with z along the axis of Vzz. These counts move charge from anions to cations, so they compare only between sites with like neighbours, and to about 0.03 electron. A positive imbalance makes Vzz more positive, but uneven p orbitals, which aren't counted, often outweigh it.", "The gradient at Ir is less sure than the known error says.", "At Ta, Se1, Se2 and Se3, a coarser mesh of k-points may change the gradient by up to a quarter, or by 0.04 × 10²¹ V/m² where it is small."]}, "run_times": {"this_property": ["r²SCAN+rVV10 single point with electric field gradients (9 atoms, 2,112 k-points): 75 s on 16 vCPUs (Intel Xeon).", "r²SCAN+rVV10 single point with electric field gradients on a coarser k-mesh as a check (9 atoms, 972 k-points): 2.5 min on 4 vCPUs (Intel Xeon).", "r²SCAN+rVV10 single point (9 atoms, 525 k-points): 20 s on 16 vCPUs (AMD EPYC).", "Together these used 35 vCPU-minutes."]}}